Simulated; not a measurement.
{"formula": "KCoUTe3", "space_group": "Cmcm", "property": "band gap", "method": {"name": "HSE06, without phonons or spin–orbit coupling", "program": "dft", "known_error": "We have no test on such magnets, and in our tests on four magnetic dioxides of actinides HSE06 missed the measured gap by 0.3 eV on average."}, "notes": ["Whether the gap is direct is judged in the zone of the magnetic cell, which is twice as large as the crystal's primitive cell and folds its bands.", "HSE06 can open a false gap in a magnetic chalcogenide, pnictide or intermetallic compound of V, Cr, Fe, Co or Ni that is really a metal, or make a real gap far too wide: in one of our tests three times the measured one.", "HSE06 with spin–orbit coupling isn't set up here for magnets.", "Spin–orbit coupling, which is left out, splits a partly filled f shell, and may change this gap markedly.", "The remaining notes are on the crystal's structure and ground state.", "A partly filled 5f shell has several states in r²SCAN, and a calculation can end in one that is up to 0.1 eV per atom above the lowest, with another gap and another ranking of the magnetic orders. In our tests, r²SCAN's volumes for metals with moments on uranium ran from 4% too small to 7% too large.", "DFT can miss strong correlation in the 5f bands of uranium, so the real states at the Fermi level may be quite different.", "r²SCAN+rVV10 can give a metal moments that are too large, or that the real one lacks, and can choose the wrong order.", "r²SCAN puts the magnetic metals Cr, Fe and Co too low in energy beside many of their compounds, so this crystal's energy above the hull may be too high."], "caution": "The crystal's structure or ground state is in some doubt; see the notes after the results.", "structure": {"cell": {"a": 4.287, "b": 15.514, "c": 11.385}, "sites": [["K", "4c", 0, 0.256, 0.25], ["Co", "4c", 0, 0.537, 0.25], ["U", "4a", 0, 0, 0], ["Te", "4c", 0, 0.9319, 0.25], ["Te", "8f", 0, 0.3657, 0.5639]], "relaxed_in": "r²SCAN+rVV10", "starting_structure": "a calculated one from the Alexandria database"}, "values": {"band_gap_eV": 1.34, "gap_type": "indirect", "least_direct_gap_eV": 1.41, "band_gap_with_spin_orbit_eV": null}, "ground_state": {"method": "r²SCAN+rVV10", "program": "dft", "energy_above_hull_meV_per_atom": 38, "band_gap_eV": 0.0, "band_gap_with_spin_orbit_eV": 0.0, "magnetic_order": "antiferromagnetic"}, "notes_on_the_results": {"notes": ["The structure was relaxed as a metal's, since r²SCAN+rVV10 leaves it no gap.", "The remaining notes are on the crystal's structure and ground state.", "The ground state's moments on uranium are the spins alone, without the orbital moments that spin–orbit coupling brings. The real moments on uranium, and their order, may be quite different, and in many such metals they vanish."]}, "run_times": {"this_property": ["HSE06 single point with band energies, 2 runs (24 atoms, 12 k-points, bands at 8 k-points, spin-polarised): 32 to 77 min each on 32 vCPUs (AMD EPYC).", "PBEsol+U single point, 2 runs (24 atoms, 4 k-points, spin-polarised): 15 to 33 s each on 4 vCPUs (AMD EPYC).", "PBEsol+U search for the lowest filling of the orbitals (24 atoms, 4 k-points, spin-polarised, light settings): 3.3 min on 4 vCPUs (AMD EPYC).", "Together these used 58 vCPU-hours."]}}